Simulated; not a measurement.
{"formula": "Li2MnNpCl8", "space_group": "P2/m", "property": "Mössbauer parameters", "of": {"nucleus": "237Np"}, "method": {"name": "r²SCAN", "program": "dft", "known_error": "In our tests its isomer shifts missed 6 measured ones by 6 mm/s on average, of a range of 92."}, "notes": ["The parameters are for atoms at rest. They are calculated with harder PAW data than usual. Velocities are for the γ ray of 59.54 keV. They are calculated without the U, on the structure and in the magnetic order that r²SCAN+U gave. The coupling is eQVzz, for the ground level's tabulated quadrupole moment Q of +3886 mb (Stone, IAEA, INDC(NDS)-0833, 2021).", "The isomer shift is against NpAl₂, from the density at the nucleus by a straight line that is fitted to the measured shifts of 6 sites. So few sites, of which only one is in a metal, make the known error itself unsure. The one of Np(VI) was missed by 16 mm/s when it was left out of the fit. We haven't compared this nucleus's calculated couplings with measured ones.", "Spin–orbit coupling is left out, which can move the gradients at and beside Np. In our tests it moved some heavy elements' by next to nothing, and Bi's in Bi₂Se₃ by over half.", "The gradients are those of the magnetic state, whose order, uneven filling of the orbitals or slight distortion can give a site a gradient or an asymmetry that the structure's symmetry forbids.", "The remaining notes are on the crystal's structure and ground state.", "The ground state's moments on neptunium are the spins alone, without the orbital moments that spin–orbit coupling brings. The real moments on neptunium, and their order, may be quite different, or they may vanish.", "In our tests on five chlorides and bromides, the gap in r²SCAN with a U was up to 1.5 eV too narrow.", "r²SCAN+U can choose the wrong magnetic order, or give one to a crystal that really has none."], "caution": "The crystal's structure or ground state is in some doubt; see the notes after the results.", "structure": {"cell": {"a": 6.046, "b": 7.718, "c": 6.257, "beta": 94.55}, "sites": [["Li", "2i", 0, 0.2203, 0], ["Mn", "1g", 0.5, 0, 0.5], ["Np", "1h", 0.5, 0.5, 0.5], ["Cl", "2m", 0.2265, 0, 0.1873], ["Cl", "2n", 0.2159, 0.5, 0.1683], ["Cl", "4o", 0.2788, 0.249, 0.6723]], "relaxed_in": "r²SCAN+U (U = 1.7 eV on Mn and 1 eV on Np)", "starting_structure": "a calculated one from the Alexandria database"}, "values": {"sites": {"Np": {"isomer_shift_mm_per_s": -5, "quadrupole_coupling_mm_per_s": null}}}, "ground_state": {"method": "r²SCAN+U", "program": "dft", "energy_above_hull_meV_per_atom": 29, "magnetic_order": "antiferromagnetic"}, "notes_on_the_results": {"notes": ["At Np the calculation gives a quadrupole coupling eQVzz of +21.49 mm/s, from Vzz = +11.0 at 89° to its shortest bond (to Cl) and η = 0.42, with Vzz in 10²¹ V/m².", "No quadrupole coupling is given as a value, since the f shell may be partly filled, and this calculation can't be relied on for which of its orbitals are filled.", "No hyperfine field is given, since at Np it usually comes mostly from the 5f electrons' orbital moment, which needs spin–orbit coupling.", "The remaining notes are on the crystal's structure and ground state.", "The crystal's relaxation began in space group P-1 with 12 atoms in the primitive cell, and ended within 0.03 Å of the higher symmetry of space group P2/m.", "The electrons with a U may settle in several states, and this is the lowest that a search found in this cell."]}, "run_times": {"this_property": ["r²SCAN single point, 2 runs (24 atoms, spin-polarised): 2.2 min (16 k-points) and 3.3 min (72 k-points) on 16 vCPUs (Intel Xeon).", "r²SCAN single point with electric field gradients (24 atoms, 72 k-points, spin-polarised, 800 eV cutoff): 16 min on 16 vCPUs (Intel Xeon).", "Together these used 5.8 vCPU-hours."]}}